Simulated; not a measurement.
{"formula": "KVO(PO4)", "space_group": "P2_12_12_1", "property": "Bader charges", "method": {"name": "r²SCAN+U (U = 1 eV on V), with Bader's analysis of the density", "program": "our DFT code", "known_error": "In our tests on over 100 crystals, our DFT code's and VASP's mean charges of an element differed by 0.01 e in the median, and by about 0.3 e at most, in perchlorates, where our DFT code's match a calculation with all the electrons."}, "notes": ["Sites are numbered by element in the order of the structure's list, and are given only where an element's atoms differ by 0.05 e or more.", "A Bader charge is not an oxidation state: in a salt it's usually smaller, and in an alloy it also counts how the atoms share the space.", "Our own script averages the atoms' charges, and gives any maximum of the density on a bond between two like atoms of a non-metal or metalloid to those atoms.", "The remaining notes are on the crystal's structure and ground state.", "r²SCAN+U can choose the wrong magnetic order, or give one to a crystal that really has none.", "A U can give moments to a compound with one d electron that really has none, as it does the metal SrVO₃, and VO₂, whose ions really pair."], "caution": "The crystal's structure or ground state is in some doubt; see the notes after the results.", "values": {"mean_charges_e": {"K": 0.9, "V": 2.12, "P": 3.87, "O": -1.38}, "charges_of_unlike_sites_e": {"O1": -1.48, "O2": -1.52, "O3": -0.88, "O4": -1.5, "O5": -1.49}, "mean_basin_volumes_Å3": {"K": 19.3, "V": 8.3, "P": 2.8, "O": 17.2}}, "structure": {"cell": {"a": 7.327, "b": 7.65, "c": 8.369}, "sites": [["K", "4a", 0.1163, 0.0366, 0.2399], ["V", "4a", 0.1165, 0.4452, 0.8842], ["P", "4a", 0.1226, 0.3122, 0.5956], ["O", "4a", 0.0305, 0.9119, 0.814], ["O", "4a", 0.0673, 0.1249, 0.5564], ["O", "4a", 0.0836, 0.3075, 0.0243], ["O", "4a", 0.1775, 0.402, 0.4388], ["O", "4a", 0.2233, 0.6773, 0.2226]], "relaxed_in": "r²SCAN+U (U = 1 eV on V)", "starting_structure": "a calculated one from the Materials Project"}, "ground_state": {"method": "r²SCAN+U", "program": "our DFT code", "energy_above_hull_meV_per_atom": 26, "magnetic_order": "ferromagnetic", "kind_of_order_is_decided_in_this_method": false}, "notes_on_the_results": {"notes": ["The remaining notes are on the crystal's structure and ground state.", "The crystal lies 26 meV per atom above another structure of this formula, a measured one (COD 1001464) in space group Pna2_1.", "The magnetic order is undecided, since the lowest states are too close to rank with confidence.", "The gap depends on the order: in r²SCAN+U and on the same k-points, another state, with opposed spins and no net moment, has a gap that is 0.08 eV wider."]}, "run_times": {"this_property": ["Our DFT code, r²SCAN+U single point with Bader charges (32 atoms, 96 k-points, spin-polarised): 78 s on 16 vCPUs (AMD EPYC)."]}}